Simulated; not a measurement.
{"formula": "HoTiSi", "space_group": "P4/nmm", "property": "plasma frequency and Fermi velocity", "method": {"name": "r²SCAN", "program": "Our DFT code and BoltzTraP2 26.3.1", "known_error": "In our tests on 28 metals, its plasma frequencies missed the measured ones by 13% in the median and were mostly too high, most of all in the magnets Fe and FeSn, at 1.7 and 2.6 times the measured."}, "notes": ["BoltzTraP2 interpolated the bands from 160 irreducible k-points. The sums over the Fermi surface are at 300 K, without spin–orbit coupling. The plasma frequency is Drude's, unscreened. All electrons are taken to have one mean free path λ, which isn't calculated. Correlations that make electrons heavier are left out.", "These are the figures of the magnetic order that is given, and can change much with that order.", "The remaining notes are on the crystal's structure and ground state.", "Ho is calculated as trivalent, with its 4f electrons held in the core, so their moment and levels are left out. Its PAW file is pslibrary's, regenerated with an added f projector that was set by agreement with VASP.", "r²SCAN can give a metal moments that are too large, or that the real one lacks, and can choose the wrong order."], "values": {"plasma_frequency_eV": 2.87, "rms_fermi_velocity_1e5_m_per_s": 4.02, "resistivity_times_mean_free_path_1e-16_ohm_m2": 24.8, "lowest_plasma_frequency_eV": 1.78, "highest_plasma_frequency_eV": 3.29, "resistivity_times_mean_free_path_along_best_axis_1e-16_ohm_m2": 19.2, "resistivity_times_mean_free_path_along_worst_axis_1e-16_ohm_m2": 59.2, "spin_polarisation_of_current_percent": -8}, "structure": {"origin_choice": 2, "cell": {"a": 4.002, "c": 7.605}, "sites": [["Ho", "2c", 0.25, 0.25, 0.3483], ["Ti", "2a", 0.75, 0.25, 0], ["Si", "2c", 0.25, 0.25, 0.7608]], "relaxed_in": "r²SCAN", "starting_structure": "a calculated one from the Materials Project"}, "ground_state": {"method": "r²SCAN", "program": "our DFT code", "energy_above_hull_meV_per_atom": 0, "magnetic_order_without_4f_moments": "ferromagnetic"}, "notes_on_the_results": {"notes": ["The plasma frequency is 3.29 eV in the ab plane and 1.78 along c, with a root mean square of 2.87.", "The resistivity times λ is 19.2 × 10⁻¹⁶ Ω m² in the ab plane and 59.2 along c, with a harmonic mean of 24.8.", "The mean plasma frequency is 1.95 eV for the majority spin and 2.12 eV for the minority spin, which add in squares. In these sums the two spins have 0.14 and 0.26 states per eV and atom, with root-mean-square velocities of 4.58 and 3.68 × 10⁵ m/s. With one relaxation time, the current's spin polarisation is 8%, in favour of the minority spin."]}, "run_times": {"this_property": ["Our DFT code, r²SCAN single point with band energies (6 atoms, 720 k-points, bands at 72 k-points, spin-polarised): 31 s on 4 vCPUs (AMD EPYC).", "Our DFT code, r²SCAN single point with band energies, 2 runs (6 atoms, 720 k-points, spin-polarised): 10 s (bands at 160 k-points) and 16 s (bands at 320 k-points) on 16 vCPUs (AMD EPYC).", "BoltzTraP2, band interpolation and Boltzmann transport, 2 runs (6 atoms): 9 s (10 bands, 160 irreducible k-points) and 10 s (11 bands, 72 irreducible k-points) on 4 vCPUs (AMD EPYC).", "Together these used 10 vCPU-minutes."]}}